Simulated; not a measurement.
{"formula": "LaSnF7", "space_group": "P2_1/c", "property": "relaxed structure and formation energy", "method": {"name": "r²SCAN", "program": "dft", "known_error": "On oxides and halides in our tests, it missed measured formation enthalpies by 0.07 eV per atom and volumes by 1% on average. Its competing phases and elements may have used any of our builds. Put on one zero, their energies agreed within 0.13 meV per atom in nine of ten, but about one magnetic run in fifty ended in another state."}, "notes": ["A learned potential took the relaxation's first steps, and DFT finished it. No distortion of lower symmetry was looked for, except any that an order of spins or orbitals brings, so the crystal may be unstable against one.", "The values with spin–orbit coupling rest on a further run, with no atom moved. All the others leave it out.", "The hull is built from a list of measured and predicted phases of these elements, in the same method. Most of those were relaxed by a learned potential and then loosely by DFT, which in a few left the potential's cell as it was.", "A label such as F1 counts that element's sites, in the structure's order.", "The formation energy is relative to double hcp La, grey Sn and F₂ molecules.", "The gap of a halide in r²SCAN is typically 25 to 35% too narrow, by our tests."], "structure": {"cell": {"a": 9.32, "b": 5.746, "c": 12.536, "beta": 118.23}, "sites": [["La", "4e", 0.1889, 0.2409, 0.2645], ["Sn", "4e", 0.2734, 0.7446, 0.0424], ["F", "4e", 0.0342, 0.7387, 0.9484], ["F", "4e", 0.037, 0.6008, 0.7313], ["F", "4e", 0.2592, 0.5523, 0.1678], ["F", "4e", 0.2697, 0.0219, 0.1335], ["F", "4e", 0.2833, 0.0414, 0.4585], ["F", "4e", 0.2878, 0.5571, 0.4196], ["F", "4e", 0.4876, 0.2344, 0.363]], "relaxed_in": "r²SCAN", "before_relaxation": {"source": "a calculated one from the Materials Project", "space_group": "P2_1/c", "cell": {"a": 9.311, "b": 5.727, "c": 12.522, "beta": 118.25}, "sites": [["La", "4e", 0.1886, 0.2404, 0.2645], ["Sn", "4e", 0.2737, 0.7449, 0.0428], ["F", "4e", 0.0334, 0.7381, 0.9479], ["F", "4e", 0.0379, 0.6033, 0.7311], ["F", "4e", 0.2585, 0.5535, 0.1688], ["F", "4e", 0.2694, 0.0249, 0.1333], ["F", "4e", 0.2841, 0.0428, 0.4586], ["F", "4e", 0.2879, 0.5563, 0.4192], ["F", "4e", 0.4865, 0.2344, 0.3617]]}}, "values": {"formation_energy_eV_per_atom": -3.517, "energy_above_hull_meV_per_atom": 0, "cohesive_energy_eV_per_atom": 5.0, "band_gap_eV": 6.45, "gap_is_direct": true, "least_direct_gap_eV": 6.45, "density_g_per_cm3": 4.39, "volume_Å3_per_atom": 16.43, "magnetic_order": "none", "formation_energy_with_spin_orbit_eV_per_atom": -3.515, "band_gap_with_spin_orbit_eV": 6.45, "least_direct_gap_with_spin_orbit_eV": 6.45, "dimensions_of_bonding": 3, "is_polar": false, "nearest_neighbours_Å": {"Sn–F": 1.97, "La–F": 2.32}, "neighbours": {"La": "8 F at 2.32 to 2.50 Å", "Sn": "6 F (4 at 1.97 and 2 at 1.98 Å) [SnF₆ octahedron]", "F1, F3, F4, F5, F6 and F7": "1 Sn at 1.97 to 1.98 Å and 1 La at 2.42 to 2.50 Å", "F2": "2 La at 2.32 and 2.34 Å (144° apart)"}, "lowest_mixture_of_other_formulas": [{"formula": "SnF4", "space_group": "I4/mmm", "share_of_atoms": 0.556, "formation_energy_eV_per_atom": -2.623, "structure_is_from": "the Materials Project"}, {"formula": "LaF3", "space_group": "P-3c1", "share_of_atoms": 0.444, "formation_energy_eV_per_atom": -4.508, "structure_is_from": "the Materials Project"}], "energy_above_that_mixture_meV_per_atom": -57}, "notes_on_the_results": {"notes": ["Through its 8 F, La shares corners with 2 La and 6 Sn. Through its 6 F, Sn shares corners with 6 La.", "Another structure of this formula, one built by analogy with a form of YSnF₇, in space group P2_1, lies 6 meV per atom above the crystal.", "The relaxed crystal is itself among the listed phases, one from the Materials Project, and the Materials Project or the COD lists a sample in its space group.", "No moments survive from a start with parallel spins.", "The band gap is direct, at Γ."]}, "run_times": {"relaxation_and_ground_state": ["The learned potential PET-MAD, first guess at the structure, which DFT may not use (36 atoms): 13 s on 4 vCPUs (AMD EPYC).", "r²SCAN single point, 2 runs (36 atoms): 8 s (18 k-points, spin-polarised) and 20 s (72 k-points) on 16 vCPUs (AMD EPYC).", "r²SCAN single point (36 atoms, 12 k-points): 13 s on 4 vCPUs (AMD EPYC).", "r²SCAN relaxation (36 atoms, 18 k-points, 7 steps): 16 s on 16 vCPUs (AMD EPYC).", "r²SCAN single point with band energies, 2 runs (36 atoms, 18 k-points): 8 s (bands at 5 k-points) and 20 s (bands at 55 k-points) on 16 vCPUs (AMD EPYC).", "r²SCAN+SOC single point with band energies (36 atoms, 12 k-points, bands at 12 k-points): 29 s on 16 vCPUs (AMD EPYC).", "Together these used 29 vCPU-minutes."]}}